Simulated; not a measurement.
{"formula": "B6O", "space_group": "Cmcm", "property": "effective masses", "method": {"name": "r²SCAN without spin–orbit coupling or phonons, as the bare bands' conductivity masses, averaged over each edge's carriers at 300 K", "program": "The DFT code and BoltzTraP2 26.3.1", "known_error": "In our tests against HSE06 with spin–orbit coupling, r²SCAN's mean masses were 8% off for the electrons of 12 semiconductors and 13% off for the holes of nine, which were mostly too light."}, "notes": ["A carrier's mass is the harmonic mean over directions.", "The distance to the next band is the least at one k-point, among the states within 0.1 eV of the edge.", "Coordinates of k are in the reciprocal axes of the conventional cell.", "The remaining notes are on the crystal's structure and ground state.", "The gap in r²SCAN is typically 20 to 30% too narrow, by our tests."], "values": {"electron_mass_mₑ": 0.35, "electron_masses_by_direction_mₑ": {"along b": 0.3, "along c": 0.38, "along a": 0.39}, "electron_density_of_states_mass_mₑ": 0.35, "effective_density_of_conduction_states_at_300_K_per_cm3": 5.2e+18, "conduction_bottom_at": "zone-boundary point k = (0, 1, 0)", "distance_to_the_next_conduction_band_eV": 1.73, "hole_mass_mₑ": 0.59, "hole_masses_by_direction_mₑ": {"along b": 0.38, "along a": 0.78, "along c": 0.86}, "hole_density_of_states_mass_mₑ": 0.97, "effective_density_of_valence_states_at_300_K_per_cm3": 2.4e+19, "valence_top_at": "near k = (0, 1, 0.37)", "distance_to_the_next_valence_band_eV": 0.0}, "structure": {"cell": {"a": 5.372, "b": 8.749, "c": 8.704}, "sites": [["B", "8f", 0, 0.0494, 0.0834], ["B", "8f", 0, 0.2559, 0.0876], ["B", "8g", 0.1653, 0.3242, 0.25], ["B", "8g", 0.1658, 0.9875, 0.25], ["B", "16h", 0.2373, 0.3454, 0.6492], ["O", "8f", 0, 0.3403, 0.561]], "relaxed_in": "r²SCAN", "starting_structure": "a calculated one from the Open Quantum Materials Database"}, "ground_state": {"method": "r²SCAN", "program": "dft", "energy_above_hull_meV_per_atom": 0, "magnetic_order": "none"}, "run_times": {"this_property": ["r²SCAN single point with band energies, 6 runs (28 atoms, 48 k-points): from 5 s (bands at 55 k-points) to 15 s (bands at 200 k-points) on 16 vCPUs, summing to 61 s.", "BoltzTraP2, band interpolation and Boltzmann transport (28 atoms, 3 bands, 695 irreducible k-points): 23 s on 4 vCPUs (AMD EPYC).", "Together these used 18 vCPU-minutes."]}}